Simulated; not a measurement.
{"formula": "In3PS3", "space_group": "Pmn2_1", "property": "lattice thermal conductivity", "of": {"temperature_K": 600}, "method": {"name": "the phonons' Boltzmann equation with three-phonon, four-phonon and isotope scattering, and wave-like tunnelling between branches, on forces from r²SCAN+rVV10", "program": "The DFT code, phono3py 4.13 and FourPhonon 1.3, with our own scripts for the force constants", "known_error": "In our test of r²SCAN near 300 K on 7 crystals with such strongly damped phonons, it was typically a factor of 1.4 from the measured value, and mostly too low."}, "notes": ["The crystal is taken as perfectly ordered, and any mixing of its elements on one kind of site, as in a solid solution, would usually lower the conductivity, and greatly if their masses differ widely.", "The conductivity is a mean over directions, for the perfect lattice as it is at 0 K, whether or not that survives to this temperature.", "The force constants were fitted to the forces in 100 randomly displaced supercells, with Born charges found by perturbation theory with r²SCAN.", "The strongest bonds set the cubic forces' share, which says little of a loosely held atom.", "The carriers' medians are weighted by the heat that each mode carries, and that of the free path needn't be the product of the other two. These medians follow whichever modes still carry the heat, so more scattering can raise them.", "The carriers' speed along a direction is only its part that way, and the figures that name no direction are of the mean.", "Branches are counted from the lowest at each wavevector.", "The phonons' mesh has 495 wavevectors, and a listed mode's share of the heat is that of all its equivalent wavevectors together. The modes nearest Γ also stand for the longer waves that the mesh misses, so their shares, and those of the lowest frequencies, depend on the mesh. The four-phonon rates are sampled at random, so the lifetime and share of a mode that is scattered mostly that way can be far off.", "Tunnelling between branches is in the conductivity, and is left out of the shares of the heat and of the medians.", "An element's sites are numbered in the order in which the structure lists them.", "Wavevectors q are in the reciprocal axes of the conventional cell.", "The remaining notes are on the crystal's structure and ground state.", "The gap in r²SCAN+rVV10 is typically 20 to 30% too narrow, by our tests."], "caution": "Some of these results are doubtful; see the notes after them.", "values": {"conductivity_W_per_m_K": 1.3, "conductivity_by_axis_W_per_m_K": {"a": 2.3, "b": 0.76, "c": 0.97}, "isotopically_pure_conductivity_W_per_m_K": 1.3, "conductivity_in_100_nm_grains_W_per_m_K": 1.1, "conductivity_by_axis_within_one_100_nm_grain_W_per_m_K": {"a": 1.9, "b": 0.64, "c": 0.83}, "frequency_below_which_heat_is_carried_in_100_nm_grains_cm-1": {"50%": 46, "90%": 105}, "percent_of_heat_by_the_lowest_three_branches_in_100_nm_grains": 46, "lattice_thermal_diffusivity_mm2_per_s": 0.86, "isochoric_heat_capacity_MJ_per_m3_K": 1.54, "heat_carriers": {"median_free_path_nm": 11, "median_speed_km_per_s": 1.6, "median_lifetime_ps": 7.2, "percent_of_heat_capacity_that_carries_half_the_heat": 2.5}, "heat_carriers_along_the_best_direction": {"median_speed_km_per_s": 1.5, "median_lifetime_ps": 6.4, "percent_of_heat_capacity_that_carries_half_the_heat": 2.0}, "heat_carriers_along_the_worst_direction": {"median_speed_km_per_s": 1.4, "median_lifetime_ps": 8.9, "percent_of_heat_capacity_that_carries_half_the_heat": 0.39}, "frequency_below_which_heat_is_carried_cm-1": {"50%": 42, "90%": 96}, "percent_of_heat_by_frequency_cm-1": {"0 to 20": 14, "20 to 40": 33, "40 to 60": 24, "60 to 80": 12, "80 to 100": 7, "100 to 120": 1, "120 to 140": 2, "140 to 160": 3, "over 160": 3}, "percent_of_heat_by_branch": {"1": 21, "2": 15, "3": 15, "4": 11, "5": 6, "6": 3, "7 to 42": 29}, "modes_that_carry_the_most_heat": [{"branch": 3, "at": "q = (1/15, 0, 0)", "equivalent_wavevectors": 2, "frequency_cm-1": 24, "speed_km_per_s": 4.0, "lifetime_ps": 26, "percent_of_heat": 2.8}, {"branch": 3, "at": "q = (1/15, 1/3, 0)", "equivalent_wavevectors": 4, "frequency_cm-1": 26, "speed_km_per_s": 3.6, "lifetime_ps": 14, "percent_of_heat": 1.6}, {"branch": 2, "at": "q = (1/15, 0, 1/11)", "equivalent_wavevectors": 4, "frequency_cm-1": 14, "speed_km_per_s": 1.9, "lifetime_ps": 38, "percent_of_heat": 1.5}, {"branch": 1, "at": "q = (1/15, 0, 1/11)", "equivalent_wavevectors": 4, "frequency_cm-1": 12, "speed_km_per_s": 1.7, "lifetime_ps": 46, "percent_of_heat": 1.5}, {"branch": 4, "at": "q = (0, 1/3, 0)", "equivalent_wavevectors": 2, "frequency_cm-1": 24, "speed_km_per_s": 2.7, "lifetime_ps": 22, "percent_of_heat": 1.5}, {"branch": 4, "at": "q = (1/15, 1/3, 1/11)", "equivalent_wavevectors": 8, "frequency_cm-1": 31, "speed_km_per_s": 2.8, "lifetime_ps": 10.0, "percent_of_heat": 1.4}, {"branch": 1, "at": "q = (1/15, 1/3, 0)", "equivalent_wavevectors": 4, "frequency_cm-1": 18, "speed_km_per_s": 1.9, "lifetime_ps": 27, "percent_of_heat": 1.3}, {"branch": 2, "at": "q = (0, 0, 1/11)", "equivalent_wavevectors": 2, "frequency_cm-1": 12, "speed_km_per_s": 2.1, "lifetime_ps": 46, "percent_of_heat": 1.3}], "heat_capacity_weighted_anharmonic_linewidth_percent_of_frequency": 5.3, "that_linewidth_without_four_phonon_scattering_percent": 2.0, "cubic_forces_at_classical_thermal_displacements_percent_of_harmonic": 27, "four_phonon_percent_of_heat_carrying_phonons_scattering": 42, "tunnelling_percent_of_conductivity": 11}, "structure": {"cell": {"a": 4.019, "b": 16.034, "c": 5.698}, "sites": [["In", "2a", 0, 0.066, 0], ["In", "2a", 0, 0.5662, 0.013], ["In", "2a", 0, 0.7998, 0.0094], ["P", "2a", 0, 0.9324, 0.764], ["S", "2a", 0, 0.2002, 0.7792], ["S", "2a", 0, 0.4331, 0.7818], ["S", "2a", 0, 0.6824, 0.7483]], "relaxed_in": "r²SCAN+rVV10", "starting_structure": "a calculated one, made by putting other elements into a structure from the Materials Project or the Crystallography Open Database and relaxing it with the learned potential PET-OMat"}, "ground_state": {"method": "r²SCAN+rVV10", "program": "dft", "energy_above_hull_meV_per_atom": 59, "magnetic_order": "none"}, "notes_on_the_results": {"notes": ["The conductivity would be 135% higher without four-phonon scattering, and 2% lower in the relaxation-time approximation. The rise without four-phonon scattering is more than those collisions' share suggests, partly since it rests on modes with little other scattering, which are sampled coarsely.", "Our own correction for the longest sound waves, which phono3py's mesh samples poorly, gives 7% of the conductivity.", "The grains' walls are taken to scatter every phonon. The conductivity in grains includes 0.15 W/(m K) of tunnelling, which was calculated again with the walls' scattering added to the modes' widths. The values by axis within one grain include tunnelling.", "Tunnelling isn't calculated again for the mean values without four-phonon scattering and with one isotope of each element, but is held at 0.15 W/(m K).", "By the fitted force constants, the lowest optical mode at Γ is 15 cm⁻¹, moving the atoms mostly along a, with 79% of its kinetic energy on In (51% on In2 and 16% on In1) and 17% on S (13% on S2); and the lowest mode of the waves that double the cell, at q = (0, 1/2, 0), is 4 cm⁻¹, moving the atoms mostly along a, with 76% of its kinetic energy on In (39% on In1 and 37% on In3), 14% on S (10% on S1) and 10% on P. Under 40 cm⁻¹ the fit can be off by tens of cm⁻¹, and can hide a weak instability. A mode can be low because its atoms are heavy, so these shares needn't show which atom is held most loosely.", "At 600 K its phonons are strongly damped. Heat then also shifts their frequencies, which is left out, and can change the value by a third or more.", "In its harmonic spectrum, by frozen waves, a mode at Γ or on the zone's boundary is too soft, beside the calculation's noise, to be sure of its frequency or that it's real."]}, "run_times": {"this_property": ["Drawing of randomly displaced supercells: 1 s on 4 vCPUs (AMD EPYC).", "r²SCAN+rVV10 single point, 104 runs: from 6 s (42 atoms, 4 k-points) to 40 s (70 atoms, 12 k-points) on 16 vCPUs, summing to 21 min.", "r²SCAN DFPT permittivity and Born charges with their ground state (14 atoms, 60 k-points, 324-point k-mesh for the density and further k-points of its own for the field's response): 98 s on 16 vCPUs (AMD EPYC).", "phono3py and FourPhonon, phonon Boltzmann transport with three-phonon scattering and randomly sampled four-phonon processes, after a fit of force constants to given forces (14 atoms, 495 three-phonon q-points): 4.0 min on 16 vCPUs (AMD EPYC).", "Together these used 7.0 vCPU-hours."]}}